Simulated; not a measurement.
{"formula": "Ca3Au2Sn4", "space_group": "C2/m", "property": "optical response and colour of a metal", "method": {"name": "r²SCAN", "program": "dft", "known_error": "In our tests on 21 metals, its reflectance near 633 nm missed the measured one by 4 percentage points in the median, but by 19 to 28 in copper, TiN and AuAl₂, and in an earlier test by 38 in VN."}, "notes": ["The spectrum is that of independent particles, without local fields or spin–orbit coupling. The free electrons' damping isn't calculated, but taken as 0.1 eV. The transitions between bands are smeared by 0.1 eV, and their lifetimes, which would smooth peaks and dips, are left out.", "A reflectance is a flat surface's at normal incidence, and the colour is that of its mirror reflection in daylight. They and ε are means over polarisations. The film is free-standing and has that mean ε, and the sunlight is AM1.5G. The sphere is far smaller than the wavelength, and a value for a range is a mean over photon energy.", "r²SCAN puts the filled d bands of Au too high, so any transitions from them begin too low, in a true metal by some tenths of an eV.", "The lowest plasmon is taken as the first energy at which ε₁ rises through zero with an ε₂ under 2, or under 5 if that zero is sharp. The strongest peak of energy loss can lie far higher. Over 8 eV ε₁ often grazes zero, so the plasmon can be many eV wide, and another zero could have counted. Its energy hasn't been tested against measurement."], "structure": {"cell": {"a": 11.304, "b": 4.852, "c": 9.102, "beta": 113.66}, "sites": [["Ca", "2a", 0, 0, 0], ["Ca", "4i", 0.3205, 0, 0.3588], ["Au", "4i", 0.4065, 0, 0.7288], ["Sn", "4i", 0.0202, 0, 0.3517], ["Sn", "4i", 0.2714, 0, 0.9214]], "relaxed_in": "r²SCAN", "starting_structure": "a calculated one from the Alexandria database"}, "values": {"unscreened_plasma_energy_of_free_electrons_eV": 3.66, "least_unscreened_plasma_energy_over_polarisations_eV": 2.93, "polarisation_of_plasmon_and_onset": "in the direction in which the crystal conducts best", "lowest_plasmon_eV": 12.45, "interband_onset_eV": null, "reflectance_percent": {"450 nm": 60, "550 nm": 61, "633 nm": 58, "650 nm": 58}, "permittivity_at_633_nm": {"ε1": -1.1, "ε2": 27}, "interband_ε2": {"0.5 eV": 54, "0.75 eV": 27, "1 eV": 22, "1.25 eV": 22, "1.5 eV": 27, "2 eV": 26, "3 eV": 13, "5 eV": 5.3}, "plasmonic_quality_−ε1/ε2_at_633_nm": 0.04, "colour_CIELAB": {"L*": 82, "a*": -2, "b*": 1, "C*": 3}, "sunlight_absorbed_by_an_opaque_piece_percent": 41, "daylight_through_a_10_nm_film_percent": 19, "width_of_hyperbolic_range_eV": 0.0, "absorption_of_a_small_sphere_in_water_um2_per_um3": {"400 to 700 nm": 15, "700 to 1350 nm": 5.0}, "mean_interband_ε2_from_800_to_2500_nm": 27}, "ground_state": {"method": "r²SCAN", "program": "dft", "energy_above_hull_meV_per_atom": 86, "magnetic_order": "none"}, "notes_on_the_results": {"notes": ["The free electrons' plasma energy is 3.66 eV (4.0 along b, 4.0 along a and 2.9 perpendicular to the ab plane). The plasmon is given for light polarised in the direction in which the crystal conducts best. That polarisation's ε₁ first rises through zero at 1.02 eV, but with an ε₂ of 23 that is too damped to count as a plasmon. The lowest zero that is sharp, or has little loss, is the plasmon at 12.45 eV.", "Up to 8 eV, the mean ε₂ of the transitions between bands has a local peak of 29 at 1.7 eV. For light polarised in the direction in which the crystal conducts best, the ε₂ of the transitions between bands is already over 1 at 0.3 eV, the lowest energy that is looked at, so no onset is given. A clear window, in which it stays under 1 just above the plasmon, is looked for only where the plasmon lies under 5 eV.", "At 633 nm, by axis, ε is −10 + 31i at 56° from a, 1.5 + 24i along b and 5.7 + 25i at 33° from c. Depending on the polarisation, the reflectance runs from 54 to 66%, a contrast of 12 points.", "The absorption of a small sphere of it in water has no strong, clear peak between 0.5 and 5 eV, but rises to 96 μm² per μm³ by 5 eV. The sphere's plasmon needs ε₁ near −3.5 and a small ε₂.", "From 0.75 eV to 1.29 eV, ε₁ is negative for one polarisation and positive for another, and that is the widest of several such stretches. But to count as hyperbolic it has to be larger in size than ε₂ in both, and no such range is 0.05 eV wide. Within that stretch it comes nearest at 0.94 eV, where ε is −16 + 26i perpendicular to the bc plane and 13 + 21i along c."]}, "run_times": {"this_property": ["r²SCAN single point with independent-particle optics (9 atoms, 288 k-points, 144-point k-mesh for the optics, 142 bands, k·p interpolation between the k-points): 2.4 min on 4 vCPUs (Intel Xeon)."]}}